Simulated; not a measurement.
{"formula": "Cs2KAgF6", "space_group": "Fm-3m", "property": "Bader charges", "method": {"name": "r²SCAN, with Bader's analysis of the density", "program": "our DFT code", "known_error": "In our tests on over 100 crystals, our DFT code's and VASP's mean charges of an element differed by 0.01 e in the median, and by about 0.3 e at most, in perchlorates, where our DFT code's match a calculation with all the electrons."}, "notes": ["A Bader charge is not an oxidation state: in a salt it's usually smaller, and in an alloy it also counts how the atoms share the space.", "Our own script averages the atoms' charges, and gives any maximum of the density on a bond between two like atoms of a non-metal or metalloid to those atoms.", "The remaining notes are on the crystal's structure and ground state.", "r²SCAN can choose the wrong magnetic order, or give one to a crystal that really has none."], "caution": "The crystal's structure or ground state is in some doubt; see the notes after the results.", "structure": {"cell": {"a": 9.211}, "sites": [["Cs", "8c", 0.25, 0.25, 0.25], ["K", "4a", 0, 0, 0], ["Ag", "4b", 0.5, 0.5, 0.5], ["F", "24e", 0.2745, 0, 0]], "relaxed_in": "r²SCAN", "starting_structure": "a measured one from the Crystallography Open Database"}, "values": {"mean_charges_e": {"Cs": 0.93, "K": 0.89, "Ag": 1.56, "F": -0.72}, "mean_basin_volumes_Å3": {"Cs": 35.0, "K": 17.6, "Ag": 12.2, "F": 15.9}}, "ground_state": {"method": "r²SCAN", "program": "our DFT code", "energy_above_hull_meV_per_atom": 0, "magnetic_order": "antiferromagnetic"}, "repeats": [{"of": "Bader's analysis", "report": ["The program critic2 divided VASP's r²SCAN density of our DFT code's structure among the atoms by Bader's method.", "Bader charges, in e, as each element's mean: Cs +0.93, K +0.89, Ag +1.56 and F −0.72."]}], "notes_on_the_results": {"notes": ["The remaining notes are on the crystal's structure and ground state.", "Without a U, the gap in r²SCAN of a compound with moments on an open d shell can be several times too narrow."]}, "run_times": {"this_property": ["Our DFT code, r²SCAN single point with Bader charges (20 atoms, 108 k-points, spin-polarised): 14 s on 16 vCPUs (AMD EPYC)."]}}